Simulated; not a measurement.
{"series": "Guests on O's site in GeO2 (P3_121)", "what_changes": "the guest", "about": "These values are gathered from the members' own records, and the series may have further members that aren't given here. A pair of members is compared in the methods that have both. The methods disagree on it if two put it in opposite orders, each by more than any stated margin, and it's otherwise too close to tell if one is within that margin. Signs are counted likewise. A percentage is null where the mean size is within the margin. Agreement between methods doesn't show that they're right.", "quantities": [{"quantity": "the donor level, at which it stops being positive, in eV below the conduction-band bottom", "methods_and_checks": ["Each member is one guest atom in a supercell at one k-point, corrected for the cell's size, and usually by a larger cell in r²SCAN, which in narrow gaps has four. With VASP its structures were searched for in PBEsol and relaxed in r²SCAN, with rVV10 where that is named. The hybrids HSE06 and DD-RSH-CAM, in our DFT code, start mainly from those and from each other's, and r²SCAN's levels are set against HSE06's band edges, so the three aren't independent. Spin–orbit coupling is left out. Where an element has several sites, members may be on different ones. A value that isn't settled is left out, and the members' own records have further doubts. On 104 measured levels r²SCAN was 14% of the gap off on average, which passed our mark. It missed on 3d metals on a site and in Ge. On 105 measured levels HSE06 was 13% of the gap off on average, which passed our mark. It missed on 3d metals on a site, on interstitials and in Ge. On 98 measured levels DD-RSH-CAM was 16% of the gap off on average, which passed our mark. It missed on 3d metals on a site, on interstitials, in Ge, on single acceptors, on interstitial hydrogen and on 3d metals. The tests of the method as it's run here weren't blind: the calculation, and our rules for which values count, were refined after results on those cases had been seen, though nothing was fitted to them. In earlier blind tests against measurement, all three passed our mark on hydrogen and missed it on single donors, and r²SCAN passed it on 3d metals and missed it on single acceptors. A level in the gap is never negative, so the tally of signs says nothing here."], "members": [{"member": "H", "r²SCAN": 1.23, "HSE06": 1.1, "DD-RSH-CAM": 1.95}, {"member": "B", "note": "It is (+1/−1) in each method. It was also given starting structures that our other runs suggested, which other members may have lacked.", "r²SCAN": 1.07, "HSE06": 1.19, "DD-RSH-CAM": 2.36}, {"member": "F", "note": "It is (+1/−1) in each method.", "r²SCAN": 1.41, "HSE06": 1.32, "DD-RSH-CAM": 2.26}, {"member": "P", "note": "It isn't settled in HSE06.", "r²SCAN": 2.16, "DD-RSH-CAM": 3.73}, {"member": "Cl", "note": "It is (+1/−1) in HSE06 and DD-RSH-CAM. It isn't settled in r²SCAN.", "HSE06": 0.84, "DD-RSH-CAM": 1.77}, {"member": "As", "r²SCAN": 2.36, "HSE06": 2.53, "DD-RSH-CAM": 3.96}, {"member": "Se", "note": "It was also given starting structures that our other runs suggested, which other members may have lacked.", "r²SCAN": 3.32, "HSE06": 3.5, "DD-RSH-CAM": 4.73}, {"member": "Br", "note": "It is (+1/−1) in HSE06 and DD-RSH-CAM. It isn't settled in r²SCAN.", "HSE06": 0.79, "DD-RSH-CAM": 1.73}], "agreement": {"margin": 0.05, "all methods": {"on_each_member's_sign": {"agree": 8, "disagree": 0}, "on_each_pair's_order": {"agree": 23, "disagree": 2, "too_close_to_tell": 1}}, "HSE06 against DD-RSH-CAM": {"on_each_member's_sign": {"agree": 7, "disagree": 0}, "on_each_pair's_order": {"agree": 19, "disagree": 1, "too_close_to_tell": 1}, "mean_difference": -1.07, "mean_absolute_difference_as_percent_of_the_mean_size": 39.9, "mean_absolute_difference_in_changes_between_members_as_percent_of_their_mean_size": 18.6}, "r²SCAN against DD-RSH-CAM": {"on_each_member's_sign": {"agree": 6, "disagree": 0}, "on_each_pair's_order": {"agree": 13, "disagree": 2}, "mean_difference": -1.24, "mean_absolute_difference_as_percent_of_the_mean_size": 39.2, "mean_absolute_difference_in_changes_between_members_as_percent_of_their_mean_size": 32.8}}}, {"quantity": "the acceptor level, at which it turns negative, in eV above the valence-band top", "methods_and_checks": ["Each member is one guest atom in a supercell at one k-point, corrected for the cell's size, and usually by a larger cell in r²SCAN, which in narrow gaps has four. With VASP its structures were searched for in PBEsol and relaxed in r²SCAN, with rVV10 where that is named. The hybrids HSE06 and DD-RSH-CAM, in our DFT code, start mainly from those and from each other's, and r²SCAN's levels are set against HSE06's band edges, so the three aren't independent. Spin–orbit coupling is left out. Where an element has several sites, members may be on different ones. A value that isn't settled is left out, and the members' own records have further doubts. On 104 measured levels r²SCAN was 14% of the gap off on average, which passed our mark. It missed on 3d metals on a site and in Ge. On 105 measured levels HSE06 was 13% of the gap off on average, which passed our mark. It missed on 3d metals on a site, on interstitials and in Ge. On 98 measured levels DD-RSH-CAM was 16% of the gap off on average, which passed our mark. It missed on 3d metals on a site, on interstitials, in Ge, on single acceptors, on interstitial hydrogen and on 3d metals. The tests of the method as it's run here weren't blind: the calculation, and our rules for which values count, were refined after results on those cases had been seen, though nothing was fitted to them. In earlier blind tests against measurement, all three passed our mark on hydrogen and missed it on single donors, and r²SCAN passed it on 3d metals and missed it on single acceptors. A level in the gap is never negative, so the tally of signs says nothing here."], "members": [{"member": "H", "r²SCAN": 4.53, "HSE06": 4.64, "DD-RSH-CAM": 6.57}, {"member": "B", "note": "It is (+1/−1) in each method. It was also given starting structures that our other runs suggested, which other members may have lacked.", "r²SCAN": 4.42, "HSE06": 4.39, "DD-RSH-CAM": 6.02}, {"member": "F", "note": "It is (+1/−1) in each method.", "r²SCAN": 4.07, "HSE06": 4.27, "DD-RSH-CAM": 6.11}, {"member": "P", "note": "It isn't settled in HSE06.", "r²SCAN": 4.22, "DD-RSH-CAM": 6.07}, {"member": "Cl", "note": "It is (+1/−1) in HSE06 and DD-RSH-CAM. It isn't settled in r²SCAN.", "HSE06": 4.75, "DD-RSH-CAM": 6.6}, {"member": "As", "r²SCAN": 4.37, "HSE06": 4.49, "DD-RSH-CAM": 6.28}, {"member": "Se", "note": "None is counted, though there may be one, in each method. It was also given starting structures that our other runs suggested, which other members may have lacked."}, {"member": "Br", "note": "It is (+1/−1) in HSE06 and DD-RSH-CAM. It isn't settled in r²SCAN.", "HSE06": 4.8, "DD-RSH-CAM": 6.65}], "agreement": {"margin": 0.05, "all methods": {"on_each_member's_sign": {"agree": 7, "disagree": 0}, "on_each_pair's_order": {"agree": 13, "disagree": 1, "too_close_to_tell": 5}}, "HSE06 against DD-RSH-CAM": {"on_each_member's_sign": {"agree": 6, "disagree": 0}, "on_each_pair's_order": {"agree": 12, "disagree": 1, "too_close_to_tell": 2}, "mean_difference": -1.82, "mean_absolute_difference_as_percent_of_the_mean_size": 28.5, "mean_absolute_difference_in_changes_between_members_as_percent_of_their_mean_size": 34.4}, "r²SCAN against DD-RSH-CAM": {"on_each_member's_sign": {"agree": 5, "disagree": 0}, "on_each_pair's_order": {"agree": 6, "disagree": 1, "too_close_to_tell": 3}, "mean_difference": -1.89, "mean_absolute_difference_as_percent_of_the_mean_size": 30.4, "mean_absolute_difference_in_changes_between_members_as_percent_of_their_mean_size": 81.7}}}, {"quantity": "formation energy from the elements at 0 K, with the Fermi level in mid-gap, in eV", "methods_and_checks": ["The guest comes from its element at 0 K, and any atom that it replaces returns to its own, so no compound limits their chemical potentials. The Fermi level is in the middle of HSE06's gap, and each method has its own lowest charge there. The elements have r²SCAN's structures and magnetic orders in each method, but for weak moments and moves worth under 0.05 eV, and any change that r²SCAN found in a larger supercell is added in each. Unless it's noted otherwise, the r²SCAN and rev-vdW-DF2 values are VASP's, shifted by our DFT code's difference from it on single points in r²SCAN. The HSE06 value comes from the same code and supercells as its levels, with no dispersion forces. The rev-vdW-DF2 value comes from single points in VASP on r²SCAN's structures and spins, at each charge within 0.5 eV of the lowest in r²SCAN. HSE06's and rev-vdW-DF2's formation energies haven't been checked against measurements."], "members": [{"member": "B", "note": "The shift of VASP's values is 0.31 eV upwards. It was also given starting structures that our other runs suggested, which other members may have lacked.", "r²SCAN": 3.06, "HSE06": 3.2, "rev-vdW-DF2": 1.92}, {"member": "F", "r²SCAN": -0.56, "HSE06": -0.52, "rev-vdW-DF2": -0.62}, {"member": "P", "note": "The shift of VASP's values is 0.22 eV upwards.", "r²SCAN": 4.25, "rev-vdW-DF2": 3.21}, {"member": "As", "r²SCAN": 4.6, "HSE06": 4.76, "rev-vdW-DF2": 3.81}, {"member": "Se", "note": "It was also given starting structures that our other runs suggested, which other members may have lacked.", "r²SCAN": 3.34, "HSE06": 3.39, "rev-vdW-DF2": 3.21}, {"member": "Br", "r²SCAN": 2.57, "HSE06": 2.66, "rev-vdW-DF2": 2.37}], "agreement": {"margin": 0.1, "all methods": {"on_each_member's_sign": {"agree": 6, "disagree": 0}, "on_each_pair's_order": {"agree": 13, "disagree": 1, "too_close_to_tell": 1}}, "rev-vdW-DF2 against r²SCAN": {"on_each_member's_sign": {"agree": 6, "disagree": 0}, "on_each_pair's_order": {"agree": 13, "disagree": 1, "too_close_to_tell": 1}, "mean_difference": -0.56, "mean_absolute_difference_as_percent_of_the_mean_size": 18.3, "mean_absolute_difference_in_changes_between_members_as_percent_of_their_mean_size": 28.0}, "HSE06 against r²SCAN": {"on_each_member's_sign": {"agree": 5, "disagree": 0}, "on_each_pair's_order": {"agree": 10, "disagree": 0}, "mean_difference": 0.096, "mean_absolute_difference_as_percent_of_the_mean_size": 3.4, "mean_absolute_difference_in_changes_between_members_as_percent_of_their_mean_size": 3.0}}}, {"quantity": "its charge with the Fermi level in mid-gap", "methods_and_checks": ["Each member is one guest atom in a supercell at one k-point, corrected for the cell's size, and usually by a larger cell in r²SCAN, which in narrow gaps has four. With VASP its structures were searched for in PBEsol and relaxed in r²SCAN, with rVV10 where that is named. The hybrids HSE06 and DD-RSH-CAM, in our DFT code, start mainly from those and from each other's, and r²SCAN's levels are set against HSE06's band edges, so the three aren't independent. Spin–orbit coupling is left out. Where an element has several sites, members may be on different ones. A value that isn't settled is left out, and the members' own records have further doubts. On 104 measured levels r²SCAN was 14% of the gap off on average, which passed our mark. It missed on 3d metals on a site and in Ge. On 105 measured levels HSE06 was 13% of the gap off on average, which passed our mark. It missed on 3d metals on a site, on interstitials and in Ge. On 98 measured levels DD-RSH-CAM was 16% of the gap off on average, which passed our mark. It missed on 3d metals on a site, on interstitials, in Ge, on single acceptors, on interstitial hydrogen and on 3d metals. The tests of the method as it's run here weren't blind: the calculation, and our rules for which values count, were refined after results on those cases had been seen, though nothing was fitted to them. In earlier blind tests against measurement, all three passed our mark on hydrogen and missed it on single donors, and r²SCAN passed it on 3d metals and missed it on single acceptors. In the tallies, a charge of 0 or two equal charges count as too close to tell."], "members": [{"member": "B", "note": "It was also given starting structures that our other runs suggested, which other members may have lacked.", "r²SCAN": 1.0, "HSE06": 1.0, "DD-RSH-CAM": 3.0}, {"member": "F", "r²SCAN": 1.0, "HSE06": 1.0, "DD-RSH-CAM": 1.0}, {"member": "P", "r²SCAN": 3.0, "DD-RSH-CAM": 3.0}, {"member": "As", "r²SCAN": 1.0, "HSE06": 1.0}, {"member": "Se", "note": "It was also given starting structures that our other runs suggested, which other members may have lacked.", "r²SCAN": 0.0, "HSE06": 0.0, "DD-RSH-CAM": 0.0}, {"member": "Br", "r²SCAN": 1.0, "HSE06": 1.0, "DD-RSH-CAM": 1.0}], "agreement": {"all methods": {"on_each_member's_sign": {"agree": 5, "disagree": 0, "too_close_to_tell": 1}, "on_each_pair's_order": {"agree": 7, "disagree": 0, "too_close_to_tell": 7}}, "HSE06 against r²SCAN": {"on_each_member's_sign": {"agree": 4, "disagree": 0, "too_close_to_tell": 1}, "on_each_pair's_order": {"agree": 4, "disagree": 0, "too_close_to_tell": 6}, "mean_difference": 0.0, "mean_absolute_difference_as_percent_of_the_mean_size": 0.0, "mean_absolute_difference_in_changes_between_members_as_percent_of_their_mean_size": 0.0}, "DD-RSH-CAM against r²SCAN": {"on_each_member's_sign": {"agree": 4, "disagree": 0, "too_close_to_tell": 1}, "on_each_pair's_order": {"agree": 6, "disagree": 0, "too_close_to_tell": 4}, "mean_difference": 0.4, "mean_absolute_difference_as_percent_of_the_mean_size": 33.3, "mean_absolute_difference_in_changes_between_members_as_percent_of_their_mean_size": 66.7}}}, {"quantity": "the distance from the guest to its nearest atom at that charge, in Å", "methods_and_checks": ["It is VASP's, in the first supercell, after a search in PBEsol, and wasn't checked against measurement. Each functional relaxes from the last one's structure, and stops once it's predicted to gain under 8 meV more (16 in r²SCAN, after its first step), so distances may be a few hundredths of an Å off its own minimum, or still the last one's."], "members": [{"member": "B", "note": "It was also given starting structures that our other runs suggested, which other members may have lacked.", "r²SCAN": 1.34}, {"member": "F", "r²SCAN": 1.88}, {"member": "P"}, {"member": "As", "r²SCAN": 1.82}, {"member": "Se", "note": "It was also given starting structures that our other runs suggested, which other members may have lacked.", "r²SCAN": 2.26}, {"member": "Br", "r²SCAN": 2.26}]}]}